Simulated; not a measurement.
{"material": "amorphous SiO₂/largely crystalline HfO₂ with an oxide layer of 75% C and 25% La", "family": "dipole layers between amorphous silica and largely crystalline hafnia", "design": {"dopant": "La", "codopant": "C", "share": 75}, "added_cations_1e14_per_cm2": {"C": 5.44, "La": 1.81}, "method": "Learned potentials made this structure. NEP89 quenched the two films, and PET-MAD relaxed them, and then, with every mass set to 25 u, melted the middle of the stack at 5000 K, held it at 3200 K for 4.5 ps, cooled it to 1400 K in 9 ps and then to 100 K, and relaxed it. r²SCAN at 500 eV (PAW, Γ point, dipole correction) then relaxed it for up to 12 steps, towards 0.12 eV/Å. Atoms tagged 0 stayed where the potentials put them, and those tagged 2 moved as one body. The undoped stacks' and crystalline oxides' values were calculated beforehand in the DFT code, with the same PAW files. A threshold shift is the vacuum step of a blank, which is the same stack with a layer of HfO₂, less this stack's. In trials with C alone, no chain of bonds joined the silica to the hafnia in 12 of 16 cells. The shift of such a cell is that of two separate faces with the oxide between them, and not of a bonded gate stack. About half of the carbon was free CO₂.", "check_against_measurements": "This method missed its check: for six elements, differences between mean shifts were 0.32 V off, where 0.25 was allowed and predicting no change gives 0.44. That supports a large change's direction, and not its size. The other quantities are unchecked.", "limits": "There is no silicon channel, gate metal or fixed charge, and the layer was put at the interface by hand. The potentials have no explicit long-range electrostatics. PET-MAD's energies favour large dipoles more than r²SCAN's do, so it probably exaggerates differences between layers. The slab's free faces can set its gap. The melt's height is fixed by an assumed volume for each oxide, which the added thickness mostly repeats.", "note": "This is one small glass. Its step scatters from glass to glass by 0.6 to 1.2 V, depending on the layer, so only the mean of many is a prediction. A state's shares are as the DFT code divides it among the atoms, and another division would give other shares.", "zero_of_the_shifts": "The blank only adds HfO₂ to HfO₂, which should shift nothing, yet its vacuum step lies 0.26 ± 0.05 V from that of the stack with no layer, for an unknown cause. So the zero of these shifts is unsure by about that much, and those from the blank were mostly more negative than the measured ones.", "r2SCAN": {"vacuum_step_hafnia_less_silica_eV": -0.999, "slab_gap_eV": 4.379, "highest_filled_state_shares": {"Si": 0.0, "O": 0.96, "Hf": 0.04, "La": 0.0, "C": 0.0}, "lowest_empty_state_shares": {"Si": 0.0, "O": 0.38, "Hf": 0.62, "La": 0.0, "C": 0.0}, "threshold_shift_V": -0.527, "largest_force_left_eV_per_angstrom": 0.106, "dopants": {"C": {"effective_coordination_number": 2.72, "oxygen_bond_angstrom": 1.257, "share_of_its_oxygens_on_Si": 0.06, "share_of_its_oxygens_on_Hf": 0.71}, "La": {"effective_coordination_number": 3.15, "oxygen_bond_angstrom": 2.264, "share_of_its_oxygens_on_Si": 0.43, "share_of_its_oxygens_on_Hf": 0.14}}, "Si_O_Si_bridges": 46, "oxygens_on_one_Si": 4, "O_O_bonds": 0}, "structure_from_the_learned_potentials": {"cell_angstrom": [10.5, 10.5, 30.0], "elements": "Si Si O O Si O Si O Si Si O O O O O O Si O O Si O O Si O O O O O Si O O O O Si O O Si Si O O Si O Si Si O O Si Si O O O O O O Si O O O O O O O Si O O Si O Si Si O O Si O O O Hf Hf O Hf Hf O Hf Hf O O O O O O Hf O O O O O O O O O Hf Hf O O O Hf Hf O O O Hf O O O O Hf O Hf O O Hf Hf O Hf Hf Hf Hf O O O O O Hf O Hf O O O O O Hf O O O Hf O La O O C C O O O O C O O O O C O C O O O La C", "tags": "10101111000111100010000110110000000110011110001110101001110001100001000111221222111212212211122122212112111212222121112212112121112222112121112211111111111111111111111", "positions_angstrom": [[2.117, 4.06, 12.573], [3.743, 7.962, 6.112], [0.314, 3.619, 15.933], [6.683, 7.696, 8.007], [10.26, 5.074, 10.779], [1.426, 7.985, 9.376], [8.246, 9.468, 13.088], [2.687, 5.589, 9.141], [7.82, 4.75, 7.165], [2.595, 2.684, 7.441], [5.491, 1.182, 6.278], [4.219, 0.349, 12.682], [5.256, 8.359, 12.378], [6.858, 10.403, 12.958], [5.806, 10.15, 10.57], [7.615, 5.301, 8.683], [2.109, 6.927, 8.421], [10.08, 1.79, 8.277], [6.374, 6.976, 10.368], [6.416, 6.373, 8.891], [4.412, 10.348, 8.24], [3.906, 3.559, 7.76], [4.159, 0.345, 6.704], [9.546, 10.271, 12.482], [7.802, 8.001, 12.413], [9.396, 4.462, 7.001], [5.484, 3.196, 12.7], [3.916, 1.305, 10.355], [6.806, 7.455, 6.395], [1.114, 6.364, 7.289], [6.284, 1.548, 8.774], [2.072, 2.208, 8.877], [2.573, 7.153, 5.259], [4.028, 4.717, 8.881], [5.128, 5.672, 8.228], [0.058, 3.952, 9.623], [10.305, 8.022, 9.453], [6.64, 1.864, 7.209], [7.368, 5.939, 6.139], [2.469, 2.501, 12.208], [3.05, 1.054, 11.712], [1.193, 4.956, 11.617], [0.152, 0.031, 11.309], [9.496, 8.738, 6.467], [3.752, 9.564, 5.812], [1.523, 3.654, 6.768], [5.501, 9.955, 12.154], [0.497, 2.413, 9.413], [4.621, 4.386, 10.405], [0.493, 5.216, 5.072], [9.09, 4.738, 11.794], [6.892, 3.44, 6.932], [1.128, 4.014, 13.944], [9.544, 8.254, 8.028], [1.056, 6.641, 5.697], [9.978, 6.574, 10.133], [10.125, 9.397, 10.277], [0.085, 1.549, 10.727], [3.296, 7.754, 7.676], [2.926, 1.389, 6.55], [8.011, 1.134, 6.812], [1.775, 0.0, 11.686], [4.94, 4.528, 12.038], [10.473, 7.84, 5.514], [5.292, 7.533, 5.779], [9.605, 1.288, 6.783], [10.063, 10.273, 6.402], [5.118, 0.626, 9.475], [0.107, 3.94, 6.064], [7.954, 8.522, 5.925], [10.096, 2.412, 5.675], [6.392, 7.251, 11.946], [7.227, 1.383, 16.895], [5.254, 3.677, 16.733], [1.965, 4.04, 23.111], [8.685, 0.539, 24.493], [1.876, 4.048, 20.676], [4.683, 7.545, 22.918], [3.438, 0.541, 24.503], [6.099, 2.291, 23.393], [0.439, 6.386, 17.076], [5.569, 8.046, 17.148], [2.396, 9.18, 18.66], [9.936, 4.044, 22.907], [0.756, 2.3, 21.234], [9.934, 0.542, 22.911], [4.734, 2.295, 24.869], [5.612, 9.313, 21.301], [4.684, 0.545, 22.915], [0.852, 5.791, 23.393], [2.742, 7.896, 20.129], [5.984, 0.468, 19.303], [8.476, 8.059, 20.575], [9.933, 7.543, 22.908], [1.964, 7.543, 23.113], [0.577, 0.22, 18.879], [9.982, 2.294, 24.867], [7.542, 9.292, 24.917], [7.541, 5.787, 24.922], [7.832, 10.064, 16.307], [6.099, 9.291, 23.395], [1.266, 4.096, 18.849], [8.445, 0.454, 20.023], [2.291, 2.292, 24.928], [10.295, 7.471, 20.784], [10.276, 0.632, 20.758], [4.604, 7.023, 15.223], [2.292, 9.292, 24.928], [0.545, 9.329, 21.236], [3.436, 7.542, 24.505], [7.214, 0.541, 23.101], [4.684, 4.049, 22.917], [1.964, 0.542, 23.115], [3.674, 8.486, 17.39], [0.851, 2.291, 23.396], [7.735, 6.371, 15.148], [7.453, 1.848, 18.77], [5.936, 5.814, 21.262], [9.983, 9.288, 24.867], [8.688, 7.538, 24.494], [4.632, 0.824, 20.771], [7.54, 2.289, 24.916], [7.066, 9.188, 19.834], [4.445, 7.258, 20.827], [0.85, 9.291, 23.396], [10.132, 4.286, 17.806], [7.214, 4.042, 23.103], [9.813, 6.138, 18.956], [3.426, 5.391, 20.86], [3.51, 2.708, 20.63], [7.21, 7.539, 23.109], [3.436, 4.041, 24.504], [9.983, 5.789, 24.864], [8.687, 4.039, 24.492], [0.727, 5.736, 21.282], [7.745, 2.849, 14.471], [4.734, 5.792, 24.879], [9.669, 0.311, 17.145], [2.291, 5.792, 24.924], [5.047, 4.1, 20.662], [5.975, 9.518, 15.882], [3.216, 0.107, 19.667], [4.736, 9.294, 24.874], [6.097, 5.789, 23.4], [2.658, 7.715, 14.179], [8.919, 4.555, 14.023], [5.589, 7.837, 19.224], [6.635, 6.26, 17.076], [5.247, 3.992, 17.926], [3.621, 7.378, 14.698], [8.586, 9.345, 14.639], [6.129, 3.431, 18.819], [6.024, 2.349, 21.252], [1.244, 9.991, 16.943], [1.381, 3.472, 15.186], [8.408, 4.963, 16.72], [9.11, 2.952, 18.775], [2.431, 2.951, 15.46], [3.492, 4.87, 12.777], [0.306, 0.017, 17.593], [0.464, 7.97, 18.714], [7.59, 5.892, 16.308], [7.507, 8.866, 17.853], [4.478, 4.772, 18.556], [5.948, 5.782, 12.506], [5.781, 2.224, 14.73], [0.09, 6.849, 18.169]]}, "structure_after_r2SCAN": {"cell_angstrom": [10.5, 10.5, 30.0], "elements": "Si Si O O Si O Si O Si Si O O O O O O Si O O Si O O Si O O O O O Si O O O O Si O O Si Si O O Si O Si Si O O Si Si O O O O O O Si O O O O O O O Si O O Si O Si Si O O Si O O O Hf Hf O Hf Hf O Hf Hf O O O O O O Hf O O O O O O O O O Hf Hf O O O Hf Hf O O O Hf O O O O Hf O Hf O O Hf Hf O Hf Hf Hf Hf O O O O O Hf O Hf O O O O O Hf O O O Hf O La O O C C O O O O C O O O O C O C O O O La C", "tags": "10101111000111100010000110110000000110011110001110101001110001100001000111221222111212212211122122212112111212222121112212112121112222112121112211111111111111111111111", "positions_angstrom": [[2.144, 4.013, 12.552], [3.743, 7.962, 6.112], [0.38, 3.25, 15.861], [6.683, 7.696, 8.007], [10.265, 5.056, 10.769], [1.427, 7.99, 9.37], [8.251, 9.408, 13.035], [2.69, 5.593, 9.141], [7.82, 4.75, 7.165], [2.595, 2.684, 7.441], [5.491, 1.182, 6.278], [4.222, 0.3, 12.666], [5.236, 8.305, 12.359], [6.843, 10.33, 12.969], [5.818, 10.126, 10.562], [7.615, 5.301, 8.683], [2.109, 6.927, 8.421], [10.08, 1.79, 8.277], [6.338, 6.97, 10.353], [6.416, 6.373, 8.891], [4.412, 10.348, 8.24], [3.906, 3.559, 7.76], [4.159, 0.345, 6.704], [9.518, 10.282, 12.45], [7.798, 7.974, 12.321], [9.396, 4.462, 7.001], [5.504, 3.134, 12.651], [3.922, 1.276, 10.343], [6.806, 7.455, 6.395], [1.114, 6.364, 7.289], [6.284, 1.548, 8.774], [2.072, 2.208, 8.877], [2.573, 7.153, 5.259], [4.028, 4.717, 8.881], [5.128, 5.672, 8.228], [0.085, 3.957, 9.597], [10.307, 8.014, 9.451], [6.64, 1.864, 7.209], [7.368, 5.939, 6.139], [2.479, 2.459, 12.17], [3.055, 1.01, 11.691], [1.181, 4.908, 11.638], [0.143, 0.028, 11.292], [9.496, 8.738, 6.467], [3.752, 9.564, 5.812], [1.523, 3.654, 6.768], [5.498, 9.89, 12.137], [0.502, 2.414, 9.408], [4.612, 4.346, 10.387], [0.493, 5.216, 5.072], [9.078, 4.673, 11.741], [6.892, 3.44, 6.932], [1.202, 3.913, 13.949], [9.544, 8.254, 8.028], [1.056, 6.641, 5.697], [10.001, 6.565, 10.141], [10.124, 9.395, 10.262], [0.087, 1.556, 10.729], [3.296, 7.754, 7.676], [2.926, 1.389, 6.55], [8.011, 1.134, 6.812], [1.767, -0.025, 11.662], [4.958, 4.476, 12.014], [10.473, 7.84, 5.514], [5.292, 7.533, 5.779], [9.605, 1.288, 6.783], [10.063, 10.273, 6.402], [5.132, 0.61, 9.475], [0.107, 3.94, 6.064], [7.954, 8.522, 5.925], [10.096, 2.412, 5.675], [6.383, 7.204, 11.933], [7.143, 1.104, 16.8], [5.3, 3.488, 16.586], [1.952, 3.744, 22.964], [8.672, 0.243, 24.346], [1.864, 3.746, 20.551], [4.671, 7.249, 22.771], [3.425, 0.245, 24.356], [6.086, 1.995, 23.245], [0.432, 6.069, 16.936], [5.543, 7.742, 17.007], [2.366, 8.89, 18.523], [9.923, 3.747, 22.76], [0.746, 1.993, 21.09], [9.922, 0.246, 22.764], [4.721, 1.998, 24.722], [5.599, 9.013, 21.155], [4.671, 0.249, 22.768], [0.839, 5.495, 23.246], [2.723, 7.591, 19.966], [5.945, 0.162, 19.154], [8.469, 7.769, 20.421], [9.92, 7.246, 22.761], [1.952, 7.247, 22.966], [0.56, -0.094, 18.746], [9.97, 1.998, 24.72], [7.53, 8.996, 24.77], [7.529, 5.491, 24.775], [7.778, 9.812, 16.203], [6.086, 8.995, 23.248], [1.248, 3.795, 18.728], [8.415, 0.147, 19.902], [2.279, 1.995, 24.781], [10.285, 7.166, 20.631], [10.251, 0.331, 20.616], [4.514, 6.636, 15.169], [2.28, 8.996, 24.78], [0.531, 9.033, 21.086], [3.424, 7.245, 24.357], [7.201, 0.245, 22.954], [4.671, 3.753, 22.77], [1.951, 0.245, 22.967], [3.661, 8.241, 17.246], [0.838, 1.995, 23.249], [7.666, 5.919, 14.926], [7.411, 1.557, 18.672], [5.921, 5.52, 21.116], [9.97, 8.991, 24.72], [8.675, 7.242, 24.347], [4.61, 0.527, 20.623], [7.528, 1.993, 24.769], [7.048, 8.887, 19.69], [4.427, 6.96, 20.681], [0.838, 8.994, 23.249], [10.122, 3.959, 17.688], [7.202, 3.745, 22.955], [9.806, 5.825, 18.82], [3.416, 5.093, 20.716], [3.513, 2.418, 20.485], [7.198, 7.243, 22.962], [3.424, 3.745, 24.356], [9.97, 5.492, 24.717], [8.674, 3.742, 24.345], [0.722, 5.436, 21.137], [7.776, 2.44, 14.357], [4.721, 5.496, 24.732], [9.607, 0.027, 17.058], [2.278, 5.496, 24.776], [5.044, 3.81, 20.522], [5.96, 9.183, 15.722], [3.183, -0.187, 19.536], [4.723, 8.998, 24.726], [6.084, 5.493, 23.253], [2.576, 7.412, 14.149], [8.985, 4.134, 13.932], [5.567, 7.536, 19.081], [6.685, 5.988, 16.925], [5.272, 3.77, 17.788], [3.536, 7.04, 14.658], [8.632, 9.162, 14.557], [6.116, 3.154, 18.678], [6.032, 2.048, 21.086], [1.167, 9.679, 16.785], [1.459, 3.23, 15.12], [8.426, 4.642, 16.565], [9.096, 2.631, 18.65], [2.522, 2.706, 15.335], [3.513, 4.822, 12.757], [0.256, -0.291, 17.464], [0.439, 7.671, 18.558], [7.584, 5.546, 16.133], [7.467, 8.58, 17.712], [4.513, 4.562, 18.415], [5.938, 5.738, 12.467], [5.742, 2.009, 14.622], [0.078, 6.538, 18.026]]}, "run_times": ["melt and quench of 2 cells with the learned potential PET-MAD, 64 runs (167 atoms): 2,798 to 6,594 s each on 4 vCPUs (AMD EPYC, Intel Xeon).", "r²SCAN relaxation, 121 runs (167 atoms): 194 to 1,022 s each on 16 vCPUs (AMD EPYC, Intel Xeon).", "HSE06 single point, 4 runs (167 atoms): 457 to 934 s each on 16 vCPUs (AMD EPYC, Intel Xeon)."]}